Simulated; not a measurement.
{"formula": "Bi4As2S3", "space_group": "P-3m1", "property": "band gap", "method": {"name": "HSE06, without phonons or spin–orbit coupling, but for the values that name the coupling", "program": "dft", "known_error": "In our tests on 56 compounds of Tl, Pb or Bi, HSE06 without spin–orbit coupling missed the measured gap by 0.5 eV on average, and was usually too wide."}, "notes": ["HSE06's band edges were sought on its k-mesh, at points where the ground state's bands lie at or near their edges, and where its own levels pointed to a narrower gap. So a place that symmetry doesn't fix is usually taken from those bands, and is only rough.", "The change that spin–orbit coupling makes to the gap is from HSE06 made self-consistent with it.", "The gap with the coupling is the one to compare with measurement.", "In our tests on 16 gaps under 4 eV, HSE06 with the coupling was 0.2 eV narrower than measured on average, and it can be 1 eV narrower in an ionic crystal.", "Coordinates of k are in the reciprocal axes of the conventional cell."], "caution": "Some of these results are doubtful; see the notes after them.", "structure": {"cell": {"a": 4.109, "c": 16.236}, "sites": [["Bi", "2c", 0, 0, 0.334], ["Bi", "2d", "1/3", "2/3", 0.1126], ["As", "2d", "1/3", "2/3", 0.7886], ["S", "1a", 0, 0, 0], ["S", "2d", "1/3", "2/3", 0.418]], "relaxed_in": "r²SCAN+rVV10", "starting_structure": "a calculated one from the Alexandria database"}, "values": {"band_gap_eV": 0.91, "gap_type": "indirect", "valence_top_at": "near k = (0.02, 0.06, 0.39)", "conduction_bottom_at": "A", "least_direct_gap_eV": 1.09, "least_direct_gap_at": "Γ", "band_gap_with_spin_orbit_eV": 0.08, "least_direct_gap_with_spin_orbit_eV": 0.28}, "ground_state": {"method": "r²SCAN+rVV10", "program": "dft", "energy_above_hull_meV_per_atom": 60, "band_gap_eV": 0.79, "band_gap_with_spin_orbit_eV": 0.0, "magnetic_order": "none"}, "notes_on_the_results": {"notes": ["At their nearest, the two edges' k-points lie 0.13 Å⁻¹ apart.", "In so narrow a gap the coupling may have inverted the bands, which this calculation doesn't check.", "The remaining notes are on the crystal's structure and ground state.", "The crystal's relaxation moved far from the starting structure."]}, "run_times": {"this_property": ["HSE06 single point with band energies, 3 runs (9 atoms): from 39 s (36 k-points, bands at 7 k-points) to 2.4 min (98 k-points, bands at 6 k-points) on 16 vCPUs, summing to 5.3 min.", "HSE06+SOC single point with band energies, 9 runs (9 atoms, 72 k-points): from 3.6 min (bands at 4 k-points) to 16 min (bands at 21 k-points) on 32 vCPUs, summing to 84 min.", "Together these used 46 vCPU-hours."]}}